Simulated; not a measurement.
{"formula": "Ca2ScAu2", "space_group": "P4/mbm", "property": "orbital make-up of the electronic states", "method": {"name": "r²SCAN, with Löwdin's projections of the states", "program": "our DFT code", "known_error": "In our tests on 61 crystals, our DFT code and VASP agreed within 0.05 eV on a centre and 1 point on a share nine times in ten, but another choice of orbitals often changes a share by 10 to 60% of itself, and typically moves a centre by 0.1 eV, or by 0.3 for an early metal's d and 0.7 for a metal's p."}, "notes": ["Our DFT code projects the states on free atoms' orbitals, made orthogonal by Löwdin's method, and our own script averages over energy, so counts and shares are approximate.", "A shell's centre is the mean energy of the middle 80% of its filled states, over all its element's atoms, and its marks are the means around their 10% and 90% points. Its count includes its share of the bonds, so a formally empty shell has one too.", "Energies are from the Fermi level, and states are counted down to −12 eV, or −17 for Sc 3d. A shell may have gaps between its marks, so its centre is a mean and needn't be a level. Weight in a distant band can pull a mark far out, and the centre too.", "Densities of states are of both spins, and are converged to about 5%, except beside narrow peaks and in dips. Those at the Fermi level are averaged over about 0.1 eV, so beside a steep edge they take in its tail.", "The rest of the states lies in shells that aren't named, such as most elements' outer s, or in no orbital, as between the atoms. Most metals' empty p shells aren't projected on, so their neighbours' counts and shares take in part of that weight.", "The empty d shell of Ca is projected on for the shares, and not for the counts.", "The d shells of Ca and Sc are wide enough to take in part of the neighbours' states, so their weight in the filled states and at the Fermi level can be too high.", "These states are calculated without spin–orbit coupling, which would split Au 5d."], "structure": {"cell": {"a": 7.475, "c": 4.452}, "sites": [["Ca", "4g", 0.1669, 0.6669, 0], ["Sc", "2b", 0, 0, 0.5], ["Au", "4h", 0.3619, 0.8619, 0.5]], "relaxed_in": "r²SCAN", "starting_structure": "a calculated one from the Alexandria database"}, "values": {"filled_shells": {"Sc 3d": {"electrons_per_atom": 1.9, "centre_eV": -1.45, "lower_mark_eV": -5.1, "upper_mark_eV": -0.1}, "Au 5d": {"electrons_per_atom": 9.8, "centre_eV": -5.01, "lower_mark_eV": -5.5, "upper_mark_eV": -4.4}}, "states_at_the_fermi_level_per_eV_per_atom": 0.69, "mean_states_per_eV_per_atom_in_ranges_from_the_fermi_level": {"−1.5 to 0 eV": 0.5, "−0.3 to 0 eV": 0.67, "0 to 0.3 eV": 0.59, "0 to 1.5 eV": 1.07}, "shares_at_the_fermi_level_percent": {"Sc 3d": 41, "Ca 3d": 22, "Au 5d": 3, "the rest": 34}, "states_at_the_fermi_level_per_eV_per_atom_of_its_element": {"Ca 3d": 0.39, "Sc 3d": 1.41, "Au 5d": 0.051}}, "ground_state": {"method": "r²SCAN", "program": "our DFT code", "energy_above_hull_meV_per_atom": 86, "magnetic_order": "none"}, "notes_on_the_results": {"notes": ["Within 1.5 eV of the Fermi level the density of states, per eV and atom and averaged over about 0.1 eV, is highest (1.50) at +0.70 eV. Within 1.5 eV of the Fermi level it is lowest (0.26) at −1.15 eV."]}, "run_times": {"this_property": ["Our DFT code, r²SCAN single point with density of states, 2 runs (10 atoms, 200 k-points, 1,215-point k-mesh for the density of states): 21 to 22 s each on 16 vCPUs (Intel Xeon).", "Of these, the runs added for the analysis of the shells (methods run: r²SCAN) used 5.6 vCPU-minutes.", "Of these, the runs added for the analysis of the Fermi level (methods run: r²SCAN) used 5.9 vCPU-minutes.", "A calculation may also rest on runs that weren't added for it."]}}